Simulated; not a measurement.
{"formula": "AlO(OH)", "space_group": "Pmn2_1", "property": "relaxed structure and ground state", "method": {"name": "optB88-vdW", "program": "VASP 6.6.1", "in_general": "The crystal is relaxed with density functional theory in VASP, a plane-wave PAW code, using optB88-vdW, a nonlocal van der Waals functional, with spin. DFT starts from a learned potential's guess (PET-MAD or PET-OMat) where that lies near the starting structure, and from the starting structure too where the guess goes far. A few collinear magnetic orders are tried wherever a moment survives, and the relaxation keeps the starting symmetry unless such an order lowers it. All this is at 0 K, for perfectly ordered crystals, without zero-point energy, spin–orbit coupling or a Hubbard U. VASP gives the energies, forces and stresses, and our own optimiser moves the atoms and the cell, with the stress corrected for the finite cutoff."}, "structure": {"cell": {"a": 2.854, "b": 4.253, "c": 4.752}, "sites": [["Al", "2a", 0, 0.2238, 0], ["O", "2a", 0, 0.0011, 0.3415], ["O", "2a", 0, 0.5009, 0.6449], ["H", "2a", 0, 0.3055, 0.5165]], "relaxed_in": "optB88-vdW", "starting_structure": "a measured one from the Crystallography Open Database", "before_relaxation": {"space_group": "Pmn2_1", "cell": {"a": 2.832, "b": 4.224, "c": 4.712}, "sites": [["Al", "2a", 0, 0.2251, 0], ["O", "2a", 0, 0.0013, 0.344], ["O", "2a", 0, 0.5008, 0.647], ["H", "2a", 0, 0.3002, 0.5166]]}}, "values": {"volume_Å3_per_atom": 7.21, "density_g_per_cm3": 3.45, "formation_energy_eV_per_atom": -2.49, "band_gap_eV": 5.91, "least_direct_gap_eV": 5.91, "magnetic_order": "none"}, "measured": ["Measured at an unlisted temperature: a = 2.832 Å, b = 4.224 Å and c = 4.712 Å (Komatsu et al., Physics and Chemistry of Minerals 38, 727, 2011; COD 1544547). That crystal was made under high pressure. The relaxed volume is 2.3% larger. In the measured cell, the relaxed fractional coordinates put every atom within 0.03 Å of its measured place."], "notes_on_the_results": {"notes": ["Relaxed AlO(OH): space group Pmn2_1, 8 atoms in the primitive cell, 7.21 Å³ per atom, 3.45 g/cm³", "Neighbours: Al has 6 O (3 at 1.88, 2 at 1.97 and 1 at 2.06 Å) [AlO₆ octahedron, angles 84 to 99°]. O1 has 1 H at 1.54 Å on another atom and 3 Al at 1.88 Å. O2 has 1 H at 1.03 Å and 3 Al (2 at 1.97 and 1 at 2.06 Å). H has 1 O at 1.03 Å, and faces 1 O at 1.54 Å (O–H···O 176°). The shortest Al–Al distance is 2.85 Å.", "Formation energy: −2.490 eV per atom, from fcc Al (space group Fm-3m), O₂ molecules and H₂ molecules.", "Magnetism: no moments survive from a start with parallel spins.", "Band gap (optB88-vdW): 5.91 eV, direct, at Γ. The valence bands are as high at the zone-boundary point k = (0, 0.5, 0), to within 0.01 eV. Here k is in the reciprocal axes of the conventional cell."]}, "run_times": {"this_calculation": ["VASP, optB88-vdW single point, 2 runs (8 atoms): 19 s (90 k-points, spin-polarised, light settings) and 21 s (350 k-points) on 16 vCPUs.", "The learned potential PET-OMat, finite-difference Hessian to precondition DFT's relaxation (8 atoms): 12 s on 4 vCPUs (AMD EPYC).", "VASP, optB88-vdW relaxation (8 atoms, 90 k-points, 3 steps): 39 s on 16 vCPUs (AMD EPYC).", "VASP, optB88-vdW single point with band energies (8 atoms, 144 k-points, bands at 192 k-points): 32 s on 16 vCPUs (Intel Xeon).", "Together these used 30 vCPU-minutes."]}}